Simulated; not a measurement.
{"formula": "CuGa2GeO6", "space_group": "P1", "property": "magnetic ground state among collinear orders", "method": {"name": "r²SCAN", "program": "dft", "known_error": "On insulators without a U in our tests, it told rightly whether a magnet has a net moment or is an antiferromagnet in 124 of 135, missed measured ordered moments by 0.4 μB on average, and gave an order to 9 of 22 that really have none. Its competing phases and elements may have used any of our builds. Put on one zero, their energies agreed within 0.13 meV per atom in nine of ten, but about one magnetic run in fifty ended in another state."}, "notes": ["The moments are spins alone, and a site's is that within a sphere whose radius is about 0.4 of its atom's shortest bond.", "A label such as O5 counts that element's sites, in the structure's order."], "caution": "Some of these results are doubtful; see the notes after them.", "values": {"magnetic_order": "ferromagnetic", "kind_of_order_is_decided_in_this_method": false, "net_moment_μB_per_formula_unit": 1.0, "magnetisation_T": 0.12, "site_moments_μB": {"Cu": 0.69, "O5": 0.06, "O1": 0.06, "O2": 0.09, "O6": 0.07}, "list_of_orders_from_another_structure_or_filling": [{"order": "parallel spins", "energy_meV_per_magnetic_atom": 0}, {"order": "spins opposed in none of the Cu–Cu pairs at 4.88 Å, all at 5.02 Å and none at 5.21 Å", "energy_meV_per_magnetic_atom": 0.6}, {"order": "spins opposed in all of the Cu–Cu pairs at 4.88 Å, none at 5.02 Å and all at 5.21 Å", "energy_meV_per_magnetic_atom": 0.6}, {"order": "spins opposed in none of the Cu–Cu pairs at 4.88 Å, none at 5.02 Å and all at 5.21 Å", "energy_meV_per_magnetic_atom": 0.9}]}, "structure": {"cell": {"a": 4.879, "b": 5.022, "c": 5.213, "alpha": 63.63, "beta": 89.81, "gamma": 61.82}, "sites": [["Cu", "1a", 0, 0, 0], ["Ga", "1a", 0.2104, 0.5685, 0.629], ["Ga", "1a", 0.732, 0.5448, 0.1474], ["Ge", "1a", 0.5086, 0.9803, 0.5286], ["O", "1a", 0.1252, 0.0884, 0.3163], ["O", "1a", 0.3, 0.1045, 0.8032], ["O", "1a", 0.4506, 0.4206, 0.3499], ["O", "1a", 0.5753, 0.5333, 0.8003], ["O", "1a", 0.7937, 0.7896, 0.3211], ["O", "1a", 0.906, 0.7778, 0.8173]], "relaxed_in": "r²SCAN", "starting_structure": "a calculated one from the Alexandria database"}, "ground_state": {"method": "r²SCAN", "program": "dft", "energy_above_hull_meV_per_atom": 63}, "notes_on_the_results": {"notes": ["By their coarse meshes of k-points, the list's energies can be several meV off.", "The runs in the list of orders had another structure, spin state or filling of the orbitals than the ground state, so their energies don't measure the coupling of its spins.", "The crystal's relaxation began in space group R3 with 10 atoms in the primitive cell, and didn't keep that symmetry.", "The magnetic order is undecided, since the lowest states are too close to rank with confidence. One of them has opposed spins and no net moment, and the values are for another.", "This is the lowest state found from 15 collinear starts. The list's distances and energies, per Cu, are from rougher runs with fewer k-points, on one structure close to the final one. With the two compared states relaxed and with the full k-points, the best other state (spins opposed in half of the pairs at 4.88 Å, half at 5.02 Å and half at 5.21 Å) lies 0.5 meV per Cu higher. In the rougher runs, an opposed order at +0.6 meV per Cu has a gap in r²SCAN that is 0.15 eV wider than parallel spins'. The list leaves out further states, from +1.1 up.", "The starting structure's symmetry leaves electrons in a partly filled degenerate level, so strains that split it were tried too, and led to this state.", "Parallel spins gain 229 meV per Cu on leaving the crystal's symmetry, under which the electrons share a degenerate level's orbitals equally. That comes from filling some of those orbitals rather than others, together with the distortion, and mostly from the filling if the atoms hardly move.", "Without a U, the gap in r²SCAN of a compound with moments on an open d shell can be several times too narrow."]}}